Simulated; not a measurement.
{"formula": "Li4Zn(NH2)6", "space_group": "C222_1", "property": "lattice thermal conductivity", "of": {"temperature_K": 300}, "method": {"name": "the phonons' Boltzmann equation with three-phonon, four-phonon and isotope scattering, and wave-like tunnelling between branches, on forces from r²SCAN", "program": "The DFT code, phono3py 4.13 and FourPhonon 1.3, with our own scripts for the force constants", "known_error": "In our tests near 300 K, some in PBEsol, crystals that were too anharmonic for this method or had imaginary modes came out at 0.3 to 4 times the measured value."}, "notes": ["The crystal is taken as perfectly ordered, and any mixing of its elements on one kind of site, as in a solid solution, would usually lower the conductivity, and greatly if their masses differ widely.", "An element's sites are numbered in the order in which the structure lists them.", "Wavevectors q are in the reciprocal axes of the conventional cell.", "The remaining notes are on the crystal's structure and ground state.", "The gap in r²SCAN is typically 20 to 30% too narrow, by our tests."], "caution": "Some of these results are doubtful; see the notes after them.", "structure": {"cell": {"a": 4.896, "b": 15.46, "c": 9.91}, "sites": [["Li", "4a", 0.0034, 0, 0], ["Li", "4b", 0, 0.3418, 0.25], ["Li", "4b", 0, 0.8409, 0.25], ["Li", "4b", 0, 0.9978, 0.25], ["Zn", "4b", 0, 0.1699, 0.25], ["N", "8c", 0.2028, 0.0867, 0.3738], ["N", "8c", 0.2387, 0.0812, 0.8683], ["N", "8c", 0.2492, 0.2529, 0.148], ["H", "8c", 0.0745, 0.2814, 0.6365], ["H", "8c", 0.0862, 0.4533, 0.3835], ["H", "8c", 0.0981, 0.4205, 0.8466], ["H", "8c", 0.1783, 0.2584, 0.0518], ["H", "8c", 0.2181, 0.1185, 0.4636], ["H", "8c", 0.2323, 0.1198, 0.9519]], "relaxed_in": "r²SCAN", "starting_structure": "a calculated one from the Materials Project"}, "values": {"conductivity_W_per_m_K": null}, "ground_state": {"method": "r²SCAN", "program": "dft", "energy_above_hull_meV_per_atom": 0, "magnetic_order": "none"}, "notes_on_the_results": {"notes": ["The conductivity isn't settled, since the calculation gives its phonons a mean width of 66.7% of their frequencies, counting none as over 100%, which is too wide for the method, whose limit is 8%. That width may be the method's error, since the crystal has stiff bonds, with phonons up to 3506 cm⁻¹, and where such bonds swing, as in a molecular ion, this method can overstate four-phonon scattering. Without four-phonon scattering, whose calculated rates are unsure once they are so high, the mean width would be 3.3%. The fitted force constants give no imaginary phonon.", "The solution itself came to 2.21 W/(m K), as a mean over directions. That and the figures below may be far off, and count as no values. In our tests, crystals that were too anharmonic mostly came out at 0.4 to 0.9 times their measured conductivities, but CuI at 4 times. The force constants were fitted to the forces in 70 randomly displaced supercells, with Born charges found by perturbation theory with r²SCAN.", "By direction, the solution came to 2.41 W/(m K) along a, 1.92 along b and 2.28 along c.", "The heat capacity is 2.70 MJ/(m³ K). In displacements as large as classical thermal motion's, the cubic forces are 22% of the harmonic ones. The strongest bonds set that figure, which says little of a loosely held atom. Over all the modes, most of which carry little heat, the phonons' widths are on average 66.7% of their frequencies, and would be 3.3% without four-phonon scattering. Four-phonon collisions make 79% of the scattering of those that carry the heat.", "Half of the heat is carried by phonons below 44 cm⁻¹, and nine tenths below 87, in a spectrum that reaches 3506 and whose widest gap runs from 1611 to 3407. Half is carried by free paths of over 5.0 nm, in modes that hold 0.36% of the heat capacity. Half is carried by phonons that are faster than 2.5 km/s, and half by those that live longer than 1.8 ps. These medians follow whichever modes still carry the heat, so more scattering can raise them.", "By frequency, 29% of the heat is carried below 40 cm⁻¹, and from there, in steps of 20 cm⁻¹, the shares are 44, 12, 9 and 3%, with 4% above 120. By branch, counted from the lowest at each wavevector, the first 6 carry 29, 31, 16, 5, 8 and 3%, and the other 132 together 8%.", "These are the 8 modes with the largest shares of the heat on this mesh of 90 wavevectors, each with its number of equivalent wavevectors, its frequency, speed and lifetime, and their joint share: branch 2 at q = (0, 1/3, 0), ×2, 24 cm⁻¹, 3.1 km/s, 12 ps, 10.3%; branch 3 at q = (0, 1/3, 0), ×2, 43 cm⁻¹, 5.8 km/s, 2.8 ps, 8.2%; branch 1 at q = (1/5, 1/3, 0), ×4, 43 cm⁻¹, 2.5 km/s, 3.2 ps, 6.5%; branch 1 at q = (0, 1/3, 0), ×2, 21 cm⁻¹, 3.1 km/s, 7.6 ps, 6.2%; branch 1 at q = (1/5, 0, 0), ×2, 37 cm⁻¹, 2.3 km/s, 3.5 ps, 4.0%; branch 3 at q = (1/5, 0, 0), ×2, 56 cm⁻¹, 3.0 km/s, 1.8 ps, 3.5%; branch 5 at q = (0, 2/3, 0), ×2, 82 cm⁻¹, 4.9 km/s, 1.6 ps, 3.4%; branch 2 at q = (0, 0, 1/3), ×2, 34 cm⁻¹, 2.9 km/s, 2.1 ps, 3.2%. The modes nearest Γ also stand for the longer waves that the mesh misses, so their shares, and those of the lowest frequencies, depend on the mesh. The four-phonon rates are sampled at random, so the lifetime and share of a mode that is scattered mostly that way can be far off.", "It would be 71% higher without four-phonon scattering, the same with one isotope of each element, and the same by relaxation times, which treat every collision as resisting the flow. Tunnelling between modes gives 87% of it, or 1.9 W/(m K), which is left out of the shares of the heat above. Our own correction for the longest sound waves, which phono3py's mesh samples poorly, gives 2% of the conductivity. In grains of 100 nm, whose walls scatter every phonon, it is 2.18 W/(m K), or 99% as much. That includes 1.9 W/(m K) of tunnelling, which was calculated again with the walls' scattering added to the modes' widths. Of the heat in those grains, tunnelling aside, half is carried below 45 cm⁻¹ and nine tenths below 90, and the lowest three branches carry 75%. With tunnelling, the conductivity within such a grain is 2.40 W/(m K) along a, 1.87 along b and 2.28 along c. Tunnelling isn't calculated again for the mean values without four-phonon scattering and with one isotope of each element, but is held at 1.9 W/(m K).", "By the fitted force constants, the lowest optical mode at Γ is 58 cm⁻¹, moving the atoms mostly along a, with 55% of its kinetic energy on Zn and 32% on N (17% on N3); and the lowest mode of the waves that double the cell, at q = (0, 0, 1/2), is 40 cm⁻¹, moving the atoms mostly along a, with 44% of its kinetic energy on Zn, 38% on N (17% on N3 and 11% on N1) and 12% on Li. A mode can be low because its atoms are heavy, so these shares needn't show which atom is held most loosely.", "At 300 K its phonons are strongly damped. Heat then also shifts their frequencies, which is left out, and can change the value by a third or more. The widths and the four-phonon share may be too high, and the conductivity too low, since the crystal has stiff bonds, with phonons up to 3506 cm⁻¹, and where such bonds swing, as in a molecular ion, this method can overstate four-phonon scattering. Hydrogen's zero-point motion is large, and its effect on the force constants is left out. In our test, r²SCAN gave LiH 1.5 times its measured conductivity, and NaH 3 times a pressed pellet's.", "A separate calculation of its harmonic spectrum, by frozen waves, found no imaginary mode at its own wavevectors."]}, "run_times": {"this_property": ["Drawing of randomly displaced supercells: 7 s on 4 vCPUs (Intel Xeon).", "r²SCAN single point, 74 runs: from 4 s (138 atoms, 3 k-points) to 27 s (230 atoms, 6 k-points) on 16 vCPUs, summing to 14 min.", "r²SCAN DFPT permittivity and Born charges with their ground state (46 atoms, 45 k-points, further k-points of its own for the field's response): 20 s on 16 vCPUs (AMD EPYC).", "phono3py and FourPhonon, phonon Boltzmann transport with three-phonon scattering and randomly sampled four-phonon processes, after a fit of force constants to given forces (46 atoms, 90 three-phonon q-points): 20 min on 16 vCPUs (AMD EPYC).", "Together these used 9.2 vCPU-hours."]}}